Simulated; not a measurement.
{"material": "amorphous SiO₂/largely crystalline HfO₂ with an oxide layer of 50% Nd and 50% W", "family": "dipole layers between amorphous silica and largely crystalline hafnia", "design": {"dopant": "W", "codopant": "Nd", "share": 50}, "added_cations_1e14_per_cm2": {"Nd": 3.63, "W": 3.63}, "method": "Learned potentials made this structure. NEP89 quenched the two films, and PET-MAD relaxed them, and then, with every mass set to 25 u, melted the middle of the stack at 5000 K, held it at 3200 K for 4.5 ps, cooled it to 1400 K in 9 ps and then to 100 K, and relaxed it. r²SCAN in our DFT code at 500 eV (PAW, Γ point, dipole correction) then relaxed it for up to 12 steps, towards 0.12 eV/Å. Atoms tagged 0 stayed where the potentials put them, and those tagged 2 moved as one body. The undoped stacks' and crystalline oxides' values were calculated beforehand in our DFT code, with the same PAW files. A threshold shift is the vacuum step of a blank, which is the same stack with a layer of HfO₂, less this stack's. The learned potential is poor for open 4f shells, so it melted La in place of Nd, and only the DFT relaxation tells the two apart. There Nd is trivalent, with its 4f electrons held in the core, so their levels are left out of the gap.", "check_against_measurements": "This method missed its check: for six elements, differences between mean shifts were 0.32 V off, where 0.25 was allowed and predicting no change gives 0.44. That supports a large change's direction, and not its size. The other quantities are unchecked. No measured shift was compared for Nd. No measured shift was compared for W.", "limits": "There is no silicon channel, gate metal or fixed charge, and the layer was put at the interface by hand. The potentials have no explicit long-range electrostatics. PET-MAD's energies favour large dipoles more than r²SCAN's do, so it probably exaggerates differences between layers. The slab's free faces can set its gap. The melt's height is fixed by an assumed volume for each oxide, which the added thickness mostly repeats.", "note": "This is one small glass. Its step scatters from glass to glass by 0.6 to 1.2 V, depending on the layer, so only the mean of many is a prediction. A state's shares are as our DFT code divides it among the atoms, and another division would give other shares.", "caution": "Some of these results are doubtful; see the notes after them.", "zero_of_the_shifts": "The blank only adds HfO₂ to HfO₂, which should shift nothing, yet its vacuum step lies 0.26 ± 0.05 V from that of the stack with no layer, for an unknown cause. So the zero of these shifts is unsure by about that much, and those from the blank were mostly more negative than the measured ones.", "threshold_shift_of_all_cells_V": {"mean": -0.322, "standard_error": 0.081, "cells": 128, "mean_from_the_stack_with_no_layer": -0.058}, "r2SCAN": {"vacuum_step_hafnia_less_silica_eV": -0.468, "slab_gap_eV": 3.222, "highest_filled_state_shares": {"O": 0.95, "Si": 0.0, "Hf": 0.05, "W": 0.0, "Nd": 0.0}, "lowest_empty_state_shares": {"O": 0.38, "Si": 0.01, "Hf": 0.03, "W": 0.57, "Nd": 0.02}, "threshold_shift_V": -0.587, "largest_force_left_eV_per_angstrom": 0.095, "dopants": {"Nd": {"effective_coordination_number": 5.8, "oxygen_bond_angstrom": 2.386, "share_of_its_oxygens_on_Si": 0.35, "share_of_its_oxygens_on_Hf": 0.39}, "W": {"effective_coordination_number": 4.27, "oxygen_bond_angstrom": 1.817, "share_of_its_oxygens_on_Si": 0.06, "share_of_its_oxygens_on_Hf": 0.59}}, "Si_O_Si_bridges": 45, "oxygens_on_one_Si": 6, "O_O_bonds": 0}, "structure_from_the_learned_potentials": {"cell_angstrom": [10.5, 10.5, 30.0], "elements": "O Si O O O Si Si Si Si O O Si O O Si O O Si O O O Si O O O O O Si Si Si O O O O O Si O Si O Si O O O Si Si O O O Si Si O O Si O Si O O O O O O Si O O Si O O O O O O Si Hf O O Hf O Hf O Hf O O Hf O Hf O O O O O Hf Hf Hf O O Hf O O O Hf O Hf O Hf O O O O Hf Hf Hf Hf O Hf O O O Hf O O O O O Hf O Hf O O O O Hf O O O O Hf O O O O O Hf O O W O Nd Nd O W O O O O O O O Nd O O O Nd O O O W O W O O", "tags": "00010110100001111010110111100011010001011100000110011110100001100101011122221121112222111111222122112222111122111222211221212211111221112122221111111111111111111111111111", "positions_angstrom": [[9.705, 2.914, 5.231], [5.353, 4.503, 6.642], [2.316, 9.972, 5.756], [6.196, 3.507, 10.526], [0.91, 6.389, 7.572], [9.182, 6.002, 11.948], [6.536, 9.501, 10.937], [0.956, 6.766, 5.972], [1.506, 7.061, 11.578], [6.154, 0.969, 7.837], [7.594, 1.298, 5.669], [10.492, 2.656, 8.381], [0.578, 3.699, 7.286], [8.378, 9.039, 14.191], [4.951, 2.518, 11.037], [1.455, 7.229, 9.97], [1.651, 10.27, 10.504], [9.18, 1.547, 6.008], [5.424, 9.993, 9.902], [6.654, 5.392, 6.262], [1.159, 3.595, 11.606], [1.304, 9.919, 12.086], [1.204, 1.643, 8.759], [1.543, 0.337, 13.336], [7.495, 8.549, 10.062], [5.362, 1.553, 12.216], [9.188, 4.385, 12.036], [7.882, 5.614, 7.268], [3.874, 9.891, 6.292], [2.011, 6.292, 8.757], [0.147, 6.58, 12.278], [6.341, 6.148, 9.976], [5.508, 2.968, 6.125], [2.609, 5.857, 11.868], [10.183, 0.298, 5.658], [0.75, 9.684, 6.221], [4.953, 0.424, 5.59], [7.664, 7.064, 9.556], [9.308, 1.839, 7.606], [2.448, 4.396, 11.05], [9.709, 0.184, 9.716], [3.786, 3.621, 11.404], [0.666, 5.363, 5.149], [6.073, 1.426, 6.272], [3.725, 6.947, 6.455], [9.153, 5.271, 6.423], [5.13, 4.514, 8.263], [2.246, 4.841, 9.489], [10.095, 3.261, 11.308], [10.303, 4.247, 5.964], [4.221, 5.457, 5.997], [9.902, 3.344, 9.709], [0.768, 0.127, 9.185], [10.119, 9.745, 12.095], [6.307, 4.605, 9.372], [3.804, 10.355, 7.856], [9.622, 1.804, 11.846], [2.442, 7.147, 5.519], [4.506, 8.368, 6.217], [0.769, 9.697, 7.854], [0.193, 8.203, 5.755], [9.229, 0.321, 11.249], [5.851, 8.829, 12.221], [7.91, 7.113, 7.918], [4.909, 0.551, 8.806], [2.001, 8.426, 12.245], [7.689, 4.542, 8.489], [4.384, 1.811, 9.665], [3.37, 6.848, 8.051], [6.898, 3.428, 16.246], [8.881, 6.426, 10.415], [7.891, 7.545, 14.357], [0.896, 6.529, 24.412], [0.887, 2.527, 22.844], [0.895, 5.052, 23.028], [4.393, 1.275, 24.425], [7.919, 8.832, 19.172], [4.414, 7.652, 20.659], [2.645, 5.379, 24.844], [4.261, 2.405, 20.644], [8.338, 6.855, 15.808], [4.379, 9.251, 19.372], [6.143, 3.938, 23.318], [6.145, 0.127, 24.851], [0.892, 1.272, 24.424], [7.891, 10.306, 23.03], [6.143, 8.4, 17.269], [8.159, 0.889, 19.316], [7.845, 1.093, 15.252], [2.532, 6.544, 20.358], [6.186, 4.944, 19.55], [0.854, 7.565, 20.751], [7.894, 6.528, 24.415], [4.39, 7.776, 22.837], [0.893, 10.307, 23.023], [7.752, 2.396, 20.64], [2.642, 2.569, 24.799], [7.889, 2.528, 22.839], [1.783, 1.795, 16.32], [1.042, 2.466, 20.754], [6.146, 7.818, 24.792], [7.893, 1.277, 24.423], [4.394, 10.303, 23.036], [2.643, 3.937, 23.323], [9.631, 3.141, 21.081], [3.661, 1.384, 18.858], [5.946, 1.154, 20.579], [9.594, 2.837, 16.852], [6.143, 9.19, 23.32], [9.642, 9.193, 23.309], [7.837, 1.676, 17.161], [2.495, 10.233, 19.532], [6.182, 8.923, 21.142], [4.394, 6.523, 24.42], [2.637, 7.821, 24.79], [9.636, 2.573, 24.801], [7.889, 7.778, 22.83], [9.684, 9.959, 19.046], [2.608, 3.684, 21.198], [9.644, 5.383, 24.842], [4.393, 5.052, 23.029], [2.936, 7.426, 17.133], [9.644, 7.824, 24.78], [8.024, 7.563, 20.763], [4.39, 2.524, 22.839], [2.642, 9.189, 23.315], [6.414, 6.355, 20.976], [4.834, 6.48, 19.087], [7.453, 3.384, 18.945], [3.465, 7.71, 14.522], [3.927, 1.135, 16.864], [9.645, 0.129, 24.84], [6.144, 5.377, 24.843], [9.362, 0.099, 17.184], [2.614, 8.935, 21.188], [6.24, 10.084, 19.332], [2.639, 0.126, 24.843], [4.525, 3.881, 19.288], [7.893, 5.056, 23.027], [0.896, 7.778, 22.826], [6.14, 2.569, 24.794], [9.642, 3.94, 23.324], [6.178, 3.665, 21.221], [9.69, 6.494, 20.525], [5.262, 3.72, 15.61], [6.29, 7.429, 14.7], [4.815, 6.793, 13.015], [2.969, 5.379, 18.354], [0.878, 8.774, 19.119], [6.713, 6.834, 16.811], [7.638, 0.117, 11.483], [4.181, 10.045, 15.492], [2.677, 10.076, 17.405], [1.12, 8.875, 15.486], [3.886, 3.421, 16.786], [8.136, 6.576, 13.045], [5.117, 4.637, 14.085], [10.077, 0.04, 14.86], [5.975, 0.791, 17.556], [0.598, 0.856, 19.538], [4.969, 1.992, 15.093], [6.102, 0.166, 13.987], [2.635, 1.134, 21.058], [1.24, 3.431, 18.829], [7.452, 6.175, 18.311], [0.832, 3.106, 17.09], [1.282, 4.634, 16.403], [2.828, 8.699, 15.926], [9.639, 9.061, 21.169], [5.372, 5.615, 16.568]]}, "structure_after_r2SCAN": {"cell_angstrom": [10.5, 10.5, 30.0], "elements": "O Si O O O Si Si Si Si O O Si O O Si O O Si O O O Si O O O O O Si Si Si O O O O O Si O Si O Si O O O Si Si O O O Si Si O O Si O Si O O O O O O Si O O Si O O O O O O Si Hf O O Hf O Hf O Hf O O Hf O Hf O O O O O Hf Hf Hf O O Hf O O O Hf O Hf O Hf O O O O Hf Hf Hf Hf O Hf O O O Hf O O O O O Hf O Hf O O O O Hf O O O O Hf O O O O O Hf O O W O Nd Nd O W O O O O O O O Nd O O O Nd O O O W O W O O", "tags": "00010110100001111010110111100011010001011100000110011110100001100101011122221121112222111111222122112222111122111222211221212211111221112122221111111111111111111111111111", "positions_angstrom": [[9.705, 2.914, 5.231], [5.353, 4.503, 6.642], [2.316, 9.972, 5.756], [6.201, 3.512, 10.507], [0.91, 6.389, 7.572], [9.232, 6.065, 11.928], [6.607, 9.562, 10.902], [0.956, 6.766, 5.972], [1.579, 7.085, 11.566], [6.154, 0.969, 7.837], [7.594, 1.298, 5.669], [10.492, 2.656, 8.381], [0.578, 3.699, 7.286], [8.478, 9.222, 14.065], [4.97, 2.51, 11.015], [1.482, 7.248, 9.958], [1.747, 10.254, 10.421], [9.18, 1.547, 6.008], [5.469, 9.992, 9.867], [6.654, 5.392, 6.262], [1.177, 3.682, 11.62], [1.424, 9.964, 12.008], [1.204, 1.643, 8.759], [1.698, 0.452, 13.187], [7.548, 8.573, 10.05], [5.44, 1.508, 12.125], [9.202, 4.445, 12.031], [7.882, 5.614, 7.268], [3.874, 9.891, 6.292], [2.011, 6.292, 8.757], [0.219, 6.596, 12.255], [6.37, 6.164, 9.98], [5.508, 2.968, 6.125], [2.717, 5.907, 11.836], [10.183, 0.298, 5.658], [0.75, 9.684, 6.221], [4.953, 0.424, 5.59], [7.697, 7.082, 9.557], [9.308, 1.839, 7.606], [2.496, 4.429, 11.06], [9.755, 0.206, 9.708], [3.796, 3.593, 11.401], [0.666, 5.363, 5.149], [6.073, 1.426, 6.272], [3.725, 6.947, 6.455], [9.153, 5.271, 6.423], [5.13, 4.514, 8.263], [2.266, 4.849, 9.49], [10.123, 3.327, 11.311], [10.303, 4.247, 5.964], [4.221, 5.457, 5.997], [9.926, 3.368, 9.706], [0.802, 0.128, 9.168], [10.233, 9.807, 12.062], [6.311, 4.62, 9.371], [3.804, 10.355, 7.856], [9.691, 1.851, 11.844], [2.442, 7.147, 5.519], [4.506, 8.368, 6.217], [0.769, 9.697, 7.854], [0.193, 8.203, 5.755], [9.308, 0.372, 11.241], [5.946, 8.918, 12.2], [7.91, 7.113, 7.918], [4.909, 0.551, 8.806], [2.065, 8.463, 12.199], [7.689, 4.542, 8.489], [4.377, 1.813, 9.643], [3.37, 6.848, 8.051], [7.315, 3.713, 15.929], [8.937, 6.447, 10.379], [7.964, 7.734, 14.266], [1.369, 6.681, 24.068], [1.361, 2.679, 22.5], [1.369, 5.204, 22.684], [4.867, 1.427, 24.081], [8.416, 9.032, 18.83], [4.891, 7.848, 20.29], [3.119, 5.53, 24.5], [4.724, 2.623, 20.32], [8.432, 7.058, 15.69], [4.818, 9.495, 19.096], [6.617, 4.09, 22.974], [6.619, 0.279, 24.507], [1.366, 1.424, 24.08], [8.365, 10.458, 22.686], [6.481, 8.782, 17.113], [8.607, 1.073, 19.03], [8.191, 1.33, 14.989], [3.061, 6.741, 19.902], [6.671, 5.121, 19.242], [1.347, 7.722, 20.396], [8.368, 6.68, 24.071], [4.864, 7.928, 22.493], [1.367, 10.459, 22.679], [8.219, 2.573, 20.327], [3.116, 2.721, 24.455], [8.362, 2.68, 22.495], [2.214, 2.08, 16.027], [1.502, 2.699, 20.414], [6.62, 7.97, 24.448], [8.366, 1.429, 24.079], [4.868, 10.455, 22.692], [3.117, 4.088, 22.979], [10.093, 3.359, 20.76], [4.099, 1.643, 18.58], [6.397, 1.367, 20.239], [10.033, 3.131, 16.483], [6.617, 9.342, 22.976], [10.116, 9.345, 22.965], [8.265, 1.951, 16.88], [2.936, 10.457, 19.276], [6.674, 9.107, 20.779], [4.868, 6.675, 24.076], [3.111, 7.973, 24.446], [10.11, 2.724, 24.457], [8.363, 7.93, 22.486], [10.156, 10.167, 18.726], [3.074, 3.886, 20.871], [10.118, 5.535, 24.498], [4.866, 5.204, 22.685], [3.272, 7.722, 16.958], [10.118, 7.975, 24.436], [8.495, 7.74, 20.403], [4.864, 2.676, 22.495], [3.116, 9.341, 22.971], [6.811, 6.556, 20.646], [5.434, 6.8, 18.566], [7.92, 3.571, 18.617], [3.571, 7.959, 14.331], [4.309, 1.406, 16.601], [10.118, 0.28, 24.496], [6.618, 5.529, 24.499], [9.786, 0.402, 16.898], [3.07, 9.087, 20.866], [6.715, 10.284, 18.988], [3.113, 0.278, 24.499], [4.968, 4.181, 19.011], [8.367, 5.207, 22.683], [1.37, 7.929, 22.482], [6.614, 2.721, 24.45], [10.115, 4.092, 22.98], [6.663, 3.85, 20.887], [10.168, 6.675, 20.185], [5.669, 3.948, 15.323], [6.371, 7.713, 14.626], [4.942, 6.969, 12.968], [3.504, 5.594, 17.901], [1.339, 8.993, 18.823], [6.847, 7.111, 16.781], [7.718, 0.17, 11.443], [4.466, 10.276, 15.241], [3.031, 10.382, 17.174], [1.323, 9.133, 15.44], [4.31, 3.617, 16.535], [8.19, 6.735, 12.967], [5.483, 4.854, 13.786], [10.244, 0.164, 14.632], [6.407, 1.066, 17.264], [1.03, 1.075, 19.265], [5.385, 2.217, 14.832], [6.372, 0.27, 13.897], [3.094, 1.345, 20.772], [1.72, 3.697, 18.48], [7.901, 6.427, 18.082], [1.271, 3.414, 16.743], [1.789, 4.934, 16.056], [3.062, 8.981, 15.754], [10.1, 9.218, 20.829], [5.613, 5.79, 16.304]]}, "notes_on_the_results": {"known_limit": "Where our DFT code holds a lanthanide's 4f shell in the core, it uses pslibrary's PAW files with an added f projector. That projector was set by agreement with VASP, so a repeat in VASP isn't wholly independent. "}, "run_times": ["melt and quench of 2 cells with the learned potential PET-MAD, 64 runs (170 atoms): 2,180 to 5,684 s each on 4 vCPUs (AMD EPYC, Intel Xeon).", "r²SCAN relaxation in our DFT code, 128 runs (170 atoms): 143 to 1,262 s each on 16 vCPUs (AMD EPYC, Intel Xeon).", "HSE06 single point in our DFT code, 4 runs (170 atoms): 430 to 771 s each on 16 vCPUs (AMD EPYC, Intel Xeon)."]}